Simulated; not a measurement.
{"formula": "Y5Si2As2", "space_group": "Cmce", "property": "plasma frequency and Fermi velocity", "method": {"name": "r²SCAN", "program": "The DFT code and BoltzTraP2 26.3.1", "known_error": "In our tests on 28 metals, its plasma frequencies missed the measured ones by 13% in the median and were mostly too high, most of all in the magnets Fe and FeSn, at 1.7 and 2.6 times the measured."}, "notes": ["BoltzTraP2 interpolated the bands from 620 irreducible k-points. The sums over the Fermi surface are at 300 K, without spin–orbit coupling. The plasma frequency is Drude's, unscreened. All electrons are taken to have one mean free path λ, which isn't calculated. Correlations that make electrons heavier are left out."], "values": {"plasma_frequency_eV": 2.1, "rms_fermi_velocity_1e5_m_per_s": 2.37, "resistivity_times_mean_free_path_1e-16_ohm_m2": 28.7, "lowest_plasma_frequency_eV": 1.65, "highest_plasma_frequency_eV": 2.33, "resistivity_times_mean_free_path_along_best_axis_1e-16_ohm_m2": 24.1, "resistivity_times_mean_free_path_along_worst_axis_1e-16_ohm_m2": 41.8}, "structure": {"cell": {"a": 14.546, "b": 7.614, "c": 7.663}, "sites": [["Y", "4a", 0, 0, 0], ["Y", "16g", 0.1351, 0.1698, 0.3337], ["Si", "8f", 0, 0.1234, 0.6234], ["As", "8d", 0.2017, 0, 0]], "relaxed_in": "r²SCAN", "starting_structure": "a calculated one from the Alexandria database"}, "ground_state": {"method": "r²SCAN", "program": "dft", "energy_above_hull_meV_per_atom": 34, "magnetic_order": "none"}, "notes_on_the_results": {"notes": ["The plasma frequency is 2.33 eV along c, 2.26 along b and 1.65 along a, with a root mean square of 2.10. On their own k-mesh, these sums have 0.71 states per eV and atom at the Fermi level.", "The resistivity times λ is 24.1 × 10⁻¹⁶ Ω m² along c, 25.7 along b and 41.8 along a, with a harmonic mean of 28.7."]}, "run_times": {"this_property": ["r²SCAN single point with band energies, 7 runs (18 atoms, 5×5×5 k-mesh): from 13 s (bands at 42 k-points) to 56 s (bands at 620 k-points) on 16 vCPUs (AMD EPYC), summing to 3.8 min.", "BoltzTraP2, band interpolation and Boltzmann transport, 4 runs (18 atoms, 8 bands): from 3 s (42 irreducible k-points) to 7 s (620 irreducible k-points) on 4 vCPUs (Intel Xeon), summing to 19 s.", "Together these used 62 vCPU-minutes."]}}